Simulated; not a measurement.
{"material": "amorphous SiO₂/largely crystalline HfO₂ with an oxide layer of Hg", "family": "dipole layers between amorphous silica and largely crystalline hafnia", "design": {"dopant": "Hg", "codopant": null, "share": 50}, "added_cations_1e14_per_cm2": {"Hg": 7.26}, "method": "Learned potentials made this structure. NEP89 quenched the two films, and PET-MAD relaxed them, and then, with every mass set to 25 u, melted the middle of the stack at 5000 K, held it at 3200 K for 4.5 ps, cooled it to 1400 K in 9 ps and then to 100 K, and relaxed it. r²SCAN at 500 eV (PAW, Γ point, dipole correction) then relaxed it for up to 12 steps, towards 0.12 eV/Å. Atoms tagged 0 stayed where the potentials put them, and those tagged 2 moved as one body. The undoped stacks' and crystalline oxides' values were calculated beforehand in the DFT code, with the same PAW files. A threshold shift is the vacuum step of a blank, which is the same stack with a layer of HfO₂, less this stack's.", "check_against_measurements": "This method missed its check: for six elements, differences between mean shifts were 0.32 V off, where 0.25 was allowed and predicting no change gives 0.44. That supports a large change's direction, and not its size. The other quantities are unchecked. No measured shift was compared for Hg.", "limits": "There is no silicon channel, gate metal or fixed charge, and the layer was put at the interface by hand. The potentials have no explicit long-range electrostatics. PET-MAD's energies favour large dipoles more than r²SCAN's do, so it probably exaggerates differences between layers. The slab's free faces can set its gap. The melt's height is fixed by an assumed volume for each oxide, which the added thickness mostly repeats.", "note": "This is one small glass. Its step scatters from glass to glass by 0.6 to 1.2 V, depending on the layer, so only the mean of many is a prediction. A state's shares are as the DFT code divides it among the atoms, and another division would give other shares.", "zero_of_the_shifts": "The blank only adds HfO₂ to HfO₂, which should shift nothing, yet its vacuum step lies 0.26 ± 0.05 V from that of the stack with no layer, for an unknown cause. So the zero of these shifts is unsure by about that much, and those from the blank were mostly more negative than the measured ones.", "r2SCAN": {"vacuum_step_hafnia_less_silica_eV": 0.838, "slab_gap_eV": 0.228, "highest_filled_state_shares": {"O": 0.9, "Si": 0.0, "Hf": 0.02, "Hg": 0.08}, "lowest_empty_state_shares": {"O": 0.72, "Si": 0.0, "Hf": 0.01, "Hg": 0.26}, "threshold_shift_V": -2.465, "largest_force_left_eV_per_angstrom": 0.733, "dopants": {"Hg": {"effective_coordination_number": 2.62, "oxygen_bond_angstrom": 2.17, "share_of_its_oxygens_on_Si": 0.0, "share_of_its_oxygens_on_Hf": 0.79}}, "Si_O_Si_bridges": 48, "oxygens_on_one_Si": 0, "O_O_bonds": 0}, "structure_from_the_learned_potentials": {"cell_angstrom": [10.5, 10.5, 29.0], "elements": "O O O Si O Si Si Si O O O O O O Si O Si Si O O O O O O Si O Si O O Si Si Si O Si O O O Si Si O O O O O O O O Si O O O Si O Si O O O O O O Si O Si O Si O Si O Si O Si O O O O O O O Hf O O O O O O Hf Hf Hf O Hf O Hf O O Hf O O O O O O O O O O Hf O O Hf O O O O Hf O Hf Hf O O O O Hf O Hf O O Hf O O O Hf Hf O O Hf Hf Hf Hf O Hf Hf O O Hf Hg O Hg O O Hg Hg O O O Hg Hg O O Hg Hg", "tags": "1010001111111110011110001100010101011111001110111010111000000010011100001121121121221222111112221212112112221122111122222121122111112122222122211111111111111111", "positions_angstrom": [[5.719, 7.831, 11.381], [4.009, 0.845, 5.703], [3.751, 1.621, 12.592], [4.506, 9.771, 5.818], [3.148, 3.468, 6.17], [2.521, 4.906, 6.767], [3.294, 4.949, 9.706], [9.098, 2.959, 9.218], [5.396, 10.369, 12.268], [0.937, 4.157, 12.149], [9.324, 2.485, 12.457], [9.077, 8.492, 9.976], [1.923, 5.602, 10.204], [8.439, 7.258, 12.283], [5.298, 1.481, 12.051], [4.399, 2.02, 8.063], [7.486, 9.611, 6.01], [3.982, 1.999, 9.631], [5.041, 0.633, 16.336], [3.015, 0.814, 10.211], [7.706, 9.68, 11.767], [7.993, 0.663, 5.868], [10.472, 0.589, 6.253], [8.596, 8.468, 5.595], [6.184, 9.386, 11.287], [7.244, 6.0, 10.267], [9.773, 7.464, 6.151], [3.448, 8.718, 5.107], [9.188, 4.302, 8.28], [2.583, 0.73, 11.804], [3.411, 1.947, 6.766], [8.347, 5.876, 11.446], [0.634, 7.739, 5.262], [0.254, 2.737, 11.698], [2.069, 1.305, 7.424], [8.406, 5.675, 18.153], [8.486, 2.612, 18.213], [8.916, 8.651, 11.594], [0.885, 5.609, 11.428], [7.91, 3.015, 10.335], [2.666, 6.396, 6.059], [0.243, 10.16, 8.648], [1.141, 8.248, 10.072], [3.236, 3.379, 10.031], [2.058, 1.016, 14.934], [9.349, 5.873, 6.078], [5.916, 9.822, 9.748], [1.24, 8.499, 11.69], [1.196, 1.495, 12.053], [8.902, 1.745, 8.146], [5.341, 1.923, 10.494], [9.834, 4.478, 6.792], [4.595, 5.632, 10.393], [7.878, 3.069, 11.988], [10.467, 2.774, 10.084], [1.863, 9.152, 6.947], [10.144, 7.732, 7.728], [6.03, 9.548, 5.237], [9.42, 3.087, 5.987], [0.948, 4.583, 6.941], [9.185, 1.55, 6.546], [3.348, 5.159, 8.124], [5.789, 6.694, 10.197], [7.209, 9.273, 7.572], [2.166, 7.961, 5.833], [6.59, 2.286, 12.638], [10.409, 8.626, 9.061], [7.863, 4.653, 12.387], [1.078, 0.036, 7.308], [4.611, 9.432, 7.416], [5.838, 8.989, 8.37], [5.655, 7.423, 8.759], [3.304, 9.44, 18.16], [1.311, 6.958, 12.299], [1.626, 4.263, 23.841], [5.744, 2.544, 18.258], [0.548, 7.782, 20.218], [4.065, 0.754, 23.891], [9.699, 0.769, 18.352], [5.772, 9.398, 18.352], [1.662, 2.516, 21.884], [8.544, 9.506, 18.055], [1.625, 0.762, 23.837], [6.878, 7.757, 23.842], [0.487, 0.79, 20.231], [5.503, 4.257, 22.368], [0.255, 4.259, 22.365], [8.171, 6.006, 23.465], [0.5, 7.942, 16.325], [7.122, 2.487, 19.747], [8.258, 4.218, 20.207], [1.771, 6.097, 19.714], [5.682, 6.038, 18.259], [4.068, 4.256, 23.892], [5.503, 0.755, 22.368], [9.316, 0.758, 23.893], [3.286, 2.437, 18.158], [1.664, 9.507, 21.883], [0.354, 5.924, 18.255], [9.319, 4.258, 23.891], [0.573, 9.729, 18.204], [3.038, 7.783, 20.144], [9.634, 2.51, 22.075], [3.019, 0.72, 19.957], [8.259, 7.65, 19.684], [8.169, 9.505, 23.467], [9.639, 9.511, 22.078], [4.386, 2.505, 22.078], [7.253, 9.438, 19.69], [4.263, 4.338, 16.273], [6.913, 6.008, 21.882], [9.637, 6.008, 22.072], [0.505, 4.275, 20.294], [4.409, 4.269, 18.458], [5.782, 7.697, 20.29], [9.685, 4.2, 18.763], [8.168, 2.507, 23.468], [4.388, 9.504, 22.075], [6.914, 9.502, 21.884], [6.878, 4.26, 23.838], [1.627, 7.756, 23.835], [4.512, 0.724, 18.521], [1.664, 6.004, 21.879], [9.401, 7.622, 17.818], [1.054, 4.213, 14.966], [4.388, 6.005, 22.075], [0.252, 0.761, 22.368], [9.665, 0.906, 16.31], [5.727, 0.779, 20.197], [5.699, 4.255, 20.185], [1.806, 9.509, 19.733], [1.9, 2.468, 19.731], [9.319, 7.756, 23.888], [8.242, 0.732, 19.888], [0.255, 7.757, 22.363], [5.506, 7.755, 22.368], [2.919, 6.005, 23.464], [2.918, 2.507, 23.466], [4.068, 7.755, 23.892], [7.11, 5.942, 19.731], [2.919, 9.504, 23.466], [6.911, 2.506, 21.885], [6.875, 0.756, 23.838], [4.439, 7.76, 18.756], [1.285, 9.868, 15.882], [8.307, 7.282, 16.183], [6.498, 2.067, 15.864], [2.955, 4.288, 19.867], [0.51, 2.583, 18.289], [0.81, 6.091, 15.589], [3.081, 2.665, 15.638], [3.193, 6.168, 18.169], [7.759, 3.456, 15.1], [2.368, 9.609, 12.094], [4.799, 9.075, 15.794], [10.37, 2.634, 15.556], [10.323, 9.134, 12.208], [9.855, 5.7, 10.858], [7.841, 5.383, 15.696], [4.415, 6.425, 15.778]]}, "structure_after_r2SCAN": {"cell_angstrom": [10.5, 10.5, 29.0], "elements": "O O O Si O Si Si Si O O O O O O Si O Si Si O O O O O O Si O Si O O Si Si Si O Si O O O Si Si O O O O O O O O Si O O O Si O Si O O O O O O Si O Si O Si O Si O Si O Si O O O O O O O Hf O O O O O O Hf Hf Hf O Hf O Hf O O Hf O O O O O O O O O O Hf O O Hf O O O O Hf O Hf Hf O O O O Hf O Hf O O Hf O O O Hf Hf O O Hf Hf Hf Hf O Hf Hf O O Hf Hg O Hg O O Hg Hg O O O Hg Hg O O Hg Hg", "tags": "1010001111111110011110001100010101011111001110111010111000000010011100001121121121221222111112221212112112221122111122222121122111112122222122211111111111111111", "positions_angstrom": [[5.713, 7.845, 11.375], [4.009, 0.845, 5.703], [3.723, 1.575, 12.594], [4.506, 9.771, 5.818], [3.148, 3.468, 6.17], [2.521, 4.906, 6.767], [3.266, 4.953, 9.706], [9.099, 2.96, 9.215], [5.399, 10.366, 12.268], [0.916, 4.154, 12.155], [9.316, 2.45, 12.427], [9.071, 8.475, 9.975], [1.866, 5.564, 10.169], [8.405, 7.255, 12.285], [5.287, 1.47, 12.071], [4.399, 2.02, 8.063], [7.486, 9.611, 6.01], [3.984, 2.008, 9.63], [5.008, -0.112, 15.983], [3.018, 0.808, 10.182], [7.71, 9.691, 11.75], [7.993, 0.663, 5.868], [10.472, 0.589, 6.253], [8.596, 8.468, 5.595], [6.187, 9.393, 11.279], [7.2, 5.968, 10.3], [9.773, 7.464, 6.151], [3.448, 8.718, 5.107], [9.188, 4.302, 8.28], [2.571, 0.698, 11.761], [3.411, 1.947, 6.766], [8.315, 5.864, 11.471], [0.634, 7.739, 5.262], [0.252, 2.728, 11.699], [2.069, 1.305, 7.424], [8.278, 4.846, 17.98], [8.298, 1.692, 17.992], [8.902, 8.638, 11.594], [0.852, 5.596, 11.411], [7.899, 3.007, 10.321], [2.666, 6.396, 6.059], [0.243, 10.16, 8.648], [1.139, 8.236, 10.05], [3.235, 3.382, 10.032], [1.556, 0.382, 15.056], [9.349, 5.873, 6.078], [5.908, 9.832, 9.742], [1.234, 8.474, 11.67], [1.19, 1.471, 12.028], [8.902, 1.745, 8.146], [5.325, 1.928, 10.519], [9.834, 4.478, 6.792], [4.542, 5.667, 10.402], [7.872, 3.041, 11.969], [10.466, 2.779, 10.084], [1.863, 9.152, 6.947], [10.144, 7.732, 7.728], [6.03, 9.548, 5.237], [9.42, 3.087, 5.987], [0.948, 4.583, 6.941], [9.185, 1.55, 6.546], [3.348, 5.159, 8.124], [5.764, 6.699, 10.206], [7.209, 9.273, 7.572], [2.166, 7.961, 5.833], [6.58, 2.288, 12.648], [10.398, 8.626, 9.061], [7.862, 4.616, 12.407], [1.078, 0.036, 7.308], [4.611, 9.432, 7.416], [5.838, 8.989, 8.37], [5.655, 7.423, 8.759], [3.114, 8.593, 17.884], [1.307, 6.937, 12.267], [1.412, 3.372, 23.573], [5.602, 1.652, 17.986], [0.301, 6.865, 19.798], [3.851, -0.137, 23.623], [9.476, -0.105, 18.248], [5.588, 8.541, 18.037], [1.448, 1.625, 21.616], [8.378, 8.67, 17.877], [1.411, -0.128, 23.569], [6.664, 6.866, 23.574], [0.296, -0.102, 19.922], [5.289, 3.366, 22.1], [0.041, 3.368, 22.098], [7.957, 5.115, 23.198], [0.996, 6.968, 16.32], [6.922, 1.618, 19.543], [8.074, 3.328, 19.964], [1.645, 5.151, 19.456], [5.543, 5.184, 17.997], [3.854, 3.365, 23.624], [5.289, -0.136, 22.101], [9.102, -0.132, 23.625], [3.117, 1.583, 17.864], [1.45, 8.616, 21.615], [0.27, 4.938, 17.965], [9.105, 3.367, 23.623], [0.359, 8.814, 17.947], [2.825, 6.899, 19.837], [9.42, 1.62, 21.808], [2.836, -0.136, 19.676], [8.091, 6.83, 19.507], [7.955, 8.615, 23.199], [9.425, 8.62, 21.81], [4.172, 1.615, 21.81], [7.013, 8.586, 19.467], [4.41, 3.457, 15.976], [6.699, 5.117, 21.614], [9.423, 5.117, 21.804], [0.336, 3.357, 20.009], [4.278, 3.416, 18.224], [5.581, 6.85, 19.99], [9.492, 3.319, 18.533], [7.954, 1.617, 23.2], [4.174, 8.614, 21.807], [6.7, 8.611, 21.616], [6.664, 3.369, 23.57], [1.413, 6.866, 23.567], [4.331, -0.15, 18.256], [1.45, 5.114, 21.611], [9.515, 6.884, 17.953], [1.054, 3.188, 14.842], [4.174, 5.114, 21.807], [0.038, -0.13, 22.1], [9.345, 0.004, 16.054], [5.533, -0.121, 19.907], [5.524, 3.376, 19.895], [1.657, 8.636, 19.472], [1.717, 1.6, 19.463], [9.105, 6.865, 23.62], [8.06, -0.134, 19.725], [0.041, 6.866, 22.095], [5.292, 6.864, 22.1], [2.705, 5.114, 23.196], [2.704, 1.616, 23.199], [3.854, 6.864, 23.624], [6.945, 5.092, 19.494], [2.705, 8.613, 23.198], [6.697, 1.615, 21.617], [6.661, -0.135, 23.57], [4.248, 6.882, 18.466], [1.234, 8.922, 15.708], [8.807, 6.508, 16.031], [6.744, 1.221, 15.933], [2.807, 3.373, 19.627], [0.318, 1.678, 17.98], [1.016, 5.11, 15.516], [3.08, 1.875, 15.459], [3.069, 5.215, 17.917], [8.309, 2.57, 15.246], [2.37, 9.585, 12.05], [5.02, 8.247, 15.566], [10.285, 1.649, 15.409], [10.322, 9.109, 12.191], [9.816, 5.68, 10.869], [8.403, 4.64, 15.528], [4.611, 5.575, 15.544]]}, "run_times": ["melt and quench of 2 cells with the learned potential PET-MAD, 64 runs (160 atoms): 2,447 to 7,797 s each on 4 vCPUs (AMD EPYC, Intel Xeon).", "r²SCAN relaxation, 121 runs (160 atoms): 114 to 1,939 s each on 16 vCPUs (AMD EPYC, Intel Xeon).", "HSE06 single point, 3 runs (160 atoms): 553 to 1,151 s each on 16 vCPUs (AMD EPYC, Intel Xeon)."]}